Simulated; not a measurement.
{"formula": "Li2GaAlTe4", "space_group": "I-4", "property": "band gap", "method": {"name": "HSE06, without phonons or spin–orbit coupling, but for the values that name the coupling", "program": "dft", "known_error": "In our tests on 150 semiconductors to which it gave 1 to 4 eV, HSE06 missed the measured gap by 0.3 eV on average, and was up to about 1 eV too narrow in ionic ones."}, "notes": ["The change that spin–orbit coupling makes to the gap is from HSE06 made self-consistent with it.", "In our tests on 16 gaps under 4 eV, HSE06 with the coupling was 0.2 eV narrower than measured on average, and it can be 1 eV narrower in an ionic crystal.", "Coordinates of k are in the reciprocal axes of the conventional cell."], "values": {"band_gap_eV": 2.49, "gap_type": "indirect", "valence_top_at": "Γ", "conduction_bottom_at": "zone-boundary point k = (0, 0, 1)", "least_direct_gap_eV": 2.95, "least_direct_gap_at": "Γ", "band_gap_with_spin_orbit_eV": 2.25, "least_direct_gap_with_spin_orbit_eV": 2.69}, "structure": {"cell": {"a": 6.35, "c": 11.738}, "sites": [["Li", "2a", 0, 0, 0], ["Li", "2c", 0, 0.5, 0.25], ["Ga", "2b", 0, 0, 0.5], ["Al", "2d", 0, 0.5, 0.75], ["Te", "8g", 0.2337, 0.2495, 0.6256]], "relaxed_in": "r²SCAN+rVV10", "starting_structure": "a calculated one from the Open Quantum Materials Database"}, "ground_state": {"method": "r²SCAN+rVV10", "program": "dft", "energy_above_hull_meV_per_atom": 1, "band_gap_eV": 2.0, "band_gap_with_spin_orbit_eV": 1.79, "magnetic_order": "none"}, "run_times": {"this_property": ["HSE06 single point with band energies (8 atoms, 4×4×4 k-mesh, bands at 2 k-points): 23 s on 16 vCPUs (AMD EPYC).", "HSE06 single point (8 atoms, 16 k-points): 7 s on 16 vCPUs (AMD EPYC).", "HSE06+SOC single point (8 atoms, 16 k-points): 35 s on 16 vCPUs (AMD EPYC).", "Together these used 17 vCPU-minutes."]}}